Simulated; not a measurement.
{"formula": "Ni5Pt", "space_group": "Cmmm", "property": "Bader charges", "method": {"name": "r²SCAN, with Bader's analysis of the density", "program": "our DFT code", "known_error": "In our tests on over 100 crystals, our DFT code's and VASP's mean charges of an element differed by 0.01 e in the median, and by about 0.3 e at most, in perchlorates, where our DFT code's match a calculation with all the electrons."}, "notes": ["Sites are numbered by element in the order of the structure's list, and are given only where an element's atoms differ by 0.05 e or more.", "A Bader charge is not an oxidation state: in a salt it's usually smaller, and in an alloy it also counts how the atoms share the space.", "Our own script averages the atoms' charges, and gives any maximum of the density on a bond between two like atoms of a non-metal or metalloid to those atoms.", "Electrons between the atoms, as in an electride, count as an atom's unless the density has a maximum there.", "The values leave out spin–orbit coupling.", "The remaining notes are on the crystal's structure and ground state.", "r²SCAN can give a metal moments that are too large, or that the real one lacks, and can choose the wrong order."], "values": {"mean_charges_e": {"Ni": 0.14, "Pt": -0.68}, "charges_of_unlike_sites_e": {"Ni1": 0.22, "Ni2": 0.12, "Ni3": 0.11}, "mean_basin_volumes_Å3": {"Ni": 10.4, "Pt": 16.5}}, "structure": {"cell": {"a": 3.586, "b": 10.672, "c": 3.585}, "sites": [["Ni", "2a", 0, 0, 0], ["Ni", "4i", 0, 0.3287, 0], ["Ni", "4j", 0, 0.1712, 0.5], ["Pt", "2c", 0.5, 0, 0.5]], "relaxed_in": "r²SCAN", "starting_structure": "a calculated one from the Alexandria database"}, "ground_state": {"method": "r²SCAN", "program": "our DFT code", "energy_above_hull_meV_per_atom": 8, "magnetic_order": "ferromagnetic"}, "run_times": {"this_property": ["Our DFT code, r²SCAN single point with Bader charges (6 atoms, 1,344 k-points, spin-polarised): 1.8 min on 4 vCPUs (AMD EPYC)."]}}